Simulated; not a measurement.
{"formula": "Zr2V4Ga3N3", "space_group": "C2/c", "property": "magnetic ground state among collinear orders", "method": {"name": "r²SCAN", "program": "dft", "known_error": "On metals of V to Ni other than oxides and halides in our tests, it told rightly whether a magnet has a net moment or is an antiferromagnet in 82 of 96, made strong magnets' net moments 14% too large on average, and gave moments to 13 of 22 that have no magnetic order. Its competing phases and elements may have used any of our builds. Put on one zero, their energies agreed within 0.13 meV per atom in nine of ten, but about one magnetic run in fifty ended in another state."}, "notes": ["The moments are spins alone, and a site's is that within a sphere whose radius is about 0.4 of its atom's shortest bond.", "A label such as V1 counts that element's sites, in the structure's order.", "Plain r²SCAN's moments in the antiferromagnetic metals that we tested were about right where the measured ones are large, but 1 to 2 μB too high where those are about 2 μB or less. Plain r²SCAN also gives moments, small or large, to many metals that have no magnetic order."], "caution": "Some of these results are doubtful; see the notes after them.", "values": {"magnetic_order": "antiferromagnetic", "kind_of_order_is_decided_in_this_method": true, "net_moment_μB_per_formula_unit": 0.0, "site_moments_μB": {"V1": [0.85, -0.85], "V2": [0.85, -0.85]}, "list_of_orders": [{"order": "the ground state's order (spins opposed in all of the V1–V2 pairs at 2.55 Å, all of the V1–V1 pairs at 2.58 Å, all at 3.94 Å, all of the V2–V2 pairs at 3.96 Å, all of the V1–V2 pairs at 3.99 Å and none at 4.51 Å)", "energy_meV_per_magnetic_atom": -23}, {"order": "spins opposed in all of the V1–V2 pairs at 2.55 Å, all of the V1–V1 pairs at 2.58 Å, all at 3.94 Å, all of the V2–V2 pairs at 3.96 Å, all of the V1–V2 pairs at 3.99 Å and all at 4.51 Å (0.6 μB on V)", "energy_meV_per_magnetic_atom": -11.0}, {"order": "spins opposed in all of the V1–V2 pairs at 2.55 Å, none of the V1–V1 pairs at 2.58 Å, all at 3.94 Å, all of the V2–V2 pairs at 3.96 Å, none of the V1–V2 pairs at 3.99 Å and none at 4.51 Å (0.4 μB on V)", "energy_meV_per_magnetic_atom": -3.5}, {"order": "no moments", "energy_meV_per_magnetic_atom": 0}]}, "structure": {"cell": {"a": 9.07, "b": 5.252, "c": 13.223, "beta": 103.23}, "sites": [["Zr", "8f", 0.0439, 0.0819, 0.8869], ["V", "8f", 0.1094, 0.4167, 0.0757], ["V", "8f", 0.2245, 0.4178, 0.4243], ["Ga", "4e", 0, 0.4466, 0.25], ["Ga", "8f", 0.2353, 0.1519, 0.2501], ["N", "4c", 0.25, 0.25, 0], ["N", "8f", 0.0812, 0.2442, 0.4998]], "relaxed_in": "r²SCAN", "starting_structure": "a calculated one from the Open Quantum Materials Database"}, "ground_state": {"method": "r²SCAN", "program": "dft", "energy_above_hull_meV_per_atom": 0}, "notes_on_the_results": {"notes": ["By their coarse meshes of k-points, the list's energies can be several meV off.", "Spins are opposed in all of the V1–V2 pairs at 2.61 Å and in all of the V1–V1 pairs at 2.63 Å. The spins form (001) layers 1.9 to 4.5 Å apart, two up and two down. The pairs that N bridges at over 140° are V–N–V at 4.00 Å (178 to 180°), all opposed. Only some starts reach its moments, and DFT often gives such a metal moments that the real one lacks, so this one's may not be real.", "This is the lowest state found from 54 collinear starts. The list's distances and energies, per V, are from rougher runs with fewer k-points, on the structure relaxed from parallel spins. With the two compared states relaxed and with the full k-points, this state lies 30 meV per V below the state without moments. The list leaves out further states, from −2.4 up."]}}